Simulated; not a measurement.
{"formula": "CsCoBr4", "space_group": "I4_122", "property": "refractive index and optical absorption", "method": {"name": "r²SCAN+U+rVV10 by independent particles, moved to HSE06's gap, without excitons, local fields, phonons or spin–orbit coupling", "program": "dft", "known_error": "We have no test on magnets, and in our tests on 54 other crystals with direct gaps over 1.2 eV, it missed the refractive index measured below the gap by 3% on average."}, "notes": ["In a magnet one shift for all transitions is crude, and those within an ion's own shell, which colour many such crystals, are missing.", "The onsets share the error of HSE06's gap. In our tests on 44 magnetic insulators of 3d metals, HSE06 missed the measured gap, mostly an edge of absorption, by 0.7 eV on average, and was usually too wide.", "Coordinates of k are in the reciprocal axes of the conventional cell.", "The remaining notes are on the crystal's structure and ground state.", "In our tests on five chlorides and bromides, the gap in r²SCAN with a U was up to 1.5 eV too narrow.", "r²SCAN+U+rVV10 can choose the wrong magnetic order, or give one to a crystal that really has none.", "With a U, an order of the d orbitals can distort a crystal far more than it really does."], "values": {"refractive_index_at_long_wavelengths": 1.79, "electronic_permittivity": 3.2, "refractive_index_at_589_nm": 2.06, "refractive_index_at_589_nm_by_polarisation": {"across c": 1.99, "along c": 2.21}, "birefringence_at_long_wavelengths": 0.039, "birefringence_at_589_nm": 0.219, "abbe_number": null, "onset_of_direct_absorption_at_1_per_μm_eV": 2.3, "onset_above_band_gap_eV": 0.02, "onset_of_direct_absorption_at_10_per_μm_eV": 2.32, "direct_absorption_at_589_nm_per_μm": 0, "efficiency_of_an_ideal_solar_cell_0.5_μm_thick_by_direct_absorption_percent": 16.2}, "structure": {"cell": {"a": 10.779, "c": 8.74}, "sites": [["Cs", "4a", 0, 0, 0], ["Co", "4b", 0, 0, 0.5], ["Br", "16g", 0.0046, 0.1787, 0.3519]], "relaxed_in": "r²SCAN+U+rVV10 (U = 2.3 eV on Co)", "starting_structure": "a calculated one from the Alexandria database"}, "ground_state": {"method": "r²SCAN+U+rVV10", "program": "dft", "energy_above_hull_meV_per_atom": 182, "magnetic_order": "antiferromagnetic"}, "notes_on_the_results": {"notes": ["Every transition is moved up by 0.93 eV, which makes the least direct gap 2.30 eV, as in HSE06. That is also its band gap, to within 0.02 eV.", "The transition across r²SCAN+U+rVV10's least direct gap, at a point near k = (0.42, 0.39, 0.5), is weak: its Kane energy 2|p|²/m is 0.09 eV, as a mean over polarisations (0.00 across c and 0.27 along c). No transition at that point up to 3.0 eV higher has a mean Kane energy of 1 eV. But absorption is strong just above that gap, so the transition across the least direct gap doesn't describe the edge.", "Some polarisation reaches 1 per μm at 2.30 eV, and at 2.41 eV all of them do, a spread of 0.11 eV. By axis, it is first reached at 2.41 eV across c and 2.30 eV along c.", "Up to 9 eV, the mean ε₂, smoothed by 0.1 eV, has 8 peaks, of which the lowest in energy and the most prominent are 3.4 at 2.6 eV, 1.9 at 4.3 eV, 1.4 at 5.5 eV and 1.3 at 6.0 eV.", "The mean index rises by 0.5420 from 656 to 486 nm, for an Abbe number of 2.0, which doesn't count, since the crystal absorbs at or near those wavelengths.", "Sunlight (AM1.5G) offers 9.2 mA/cm² above the band gap of 2.28 eV, of which a film 500 nm thick on a mirror, with no reflection at its front, absorbs 8.9. With only the radiative loss of a perfect absorber with that gap, a film's efficiency would be 16.2%.", "The remaining notes are on the crystal's structure and ground state.", "The crystal's structure is within 0.1 Å of space group I4_1/amd.", "The crystal's relaxation began in space group I4_1/amd with 12 atoms in the primitive cell, and didn't keep that symmetry."]}, "run_times": {"this_property": ["HSE06 single point with band energies (12 atoms, 3×3×3 k-mesh, bands at 6 k-points, spin-polarised): 2.4 min on 16 vCPUs (Intel Xeon).", "r²SCAN+U+rVV10 single point with independent-particle optics (12 atoms, 96 k-points, 48-point k-mesh for the optics, 148 bands, k·p interpolation between the k-points, spin-polarised): 42 s on 16 vCPUs (AMD EPYC).", "r²SCAN+U+rVV10 single point with independent-particle optics (12 atoms, 96 k-points, 1 k-point for the optics, 32 empty bands, spin-polarised): 1.7 min on 16 vCPUs (Intel Xeon).", "Together these used 78 vCPU-minutes."]}}